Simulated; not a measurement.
{"formula": "C6H10Br2Cl2CuN8", "space_group": "P2_1/c", "property": "Bader charges", "method": {"name": "r²SCAN+rVV10, with Bader's analysis of the density", "program": "our DFT code", "known_error": "In our tests on over 100 crystals, our DFT code's and VASP's mean charges of an element differed by 0.01 e in the median, and by about 0.3 e at most, in perchlorates, where our DFT code's match a calculation with all the electrons."}, "notes": ["Sites are numbered by element in the order of the structure's list, and are given only where an element's atoms differ by 0.05 e or more.", "A Bader charge is not an oxidation state: in a salt it's usually smaller, and in an alloy it also counts how the atoms share the space.", "Our own script averages the atoms' charges, and gives any maximum of the density on a bond between two like atoms of a non-metal or metalloid to those atoms.", "The remaining notes are on the crystal's structure and ground state.", "Without a U, the gap in r²SCAN+rVV10 of a compound with moments on an open d shell can be several times too narrow.", "r²SCAN+rVV10 can choose the wrong magnetic order, or give one to a crystal that really has none."], "caution": "The crystal's structure or ground state is in some doubt; see the notes after the results.", "values": {"mean_charges_e": {"Cu": 0.99, "C": 0.52, "N": -0.45, "H": 0.13, "Br": -0.58, "Cl": -0.28}, "charges_of_unlike_sites_e": {"C1": 1.1, "C2": 0.34, "C3": 0.11, "N1": -0.8, "N2": -0.06, "N3": -0.88, "N4": -0.07, "H1": 0.23, "H2": 0.11, "H3": 0.09, "H4": 0.1, "H5": 0.1}, "mean_basin_volumes_Å3": {"Cu": 11.3, "C": 8.1, "N": 12.0, "H": 5.4, "Br": 33.4, "Cl": 29.0}}, "structure": {"cell": {"a": 13.02, "b": 6.895, "c": 7.462, "beta": 92.05}, "sites": [["Cu", "2a", 0, 0, 0], ["C", "4e", 0.1481, 0.1738, 0.5217], ["C", "4e", 0.3086, 0.5313, 0.0265], ["C", "4e", 0.3676, 0.5767, 0.86], ["N", "4e", 0.1299, 0.1411, 0.9882], ["N", "4e", 0.2198, 0.0589, 0.9433], ["N", "4e", 0.2478, 0.1441, 0.4982], ["N", "4e", 0.2912, 0.1875, 0.9488], ["H", "4e", 0.0942, 0.065, 0.5629], ["H", "4e", 0.2547, 0.6468, 0.0567], ["H", "4e", 0.3167, 0.6261, 0.7505], ["H", "4e", 0.361, 0.5066, 0.1418], ["H", "4e", 0.4127, 0.047, 0.318], ["Br", "4e", 0.078, 0.7077, 0.7383], ["Cl", "4e", 0.4565, 0.7324, 0.4149]], "relaxed_in": "r²SCAN+rVV10", "starting_structure": "a measured one from the Crystallography Open Database"}, "ground_state": {"method": "r²SCAN+rVV10", "program": "our DFT code", "energy_above_hull_meV_per_atom": 336, "magnetic_order": "ferromagnetic", "kind_of_order_is_decided_in_this_method": false}, "notes_on_the_results": {"notes": ["The remaining notes are on the crystal's structure and ground state.", "The magnetic order is undecided, since the lowest states are too close to rank with confidence."]}, "run_times": {"this_property": ["Our DFT code, r²SCAN+rVV10 single point with Bader charges (58 atoms, 60 k-points, spin-polarised): 56 s on 16 vCPUs (AMD EPYC)."]}}